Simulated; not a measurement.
{"title": "First ligand exchange, on α-cristobalite SiO₂(101) with 4.9 single silanols per nm²: SiHMe(OEt)₂ binds at O–H and loses OEt as EtOH", "sort": "first ligand exchange", "process": "Steps of this sort occur in a precursor's half-cycle of atomic layer deposition. These molecules and this surface are one of many combinations that were calculated for comparison, and need not be a working process.", "equation": "O–H* + SiHMe(OEt)₂ → O–SiHMe(OEt)* + EtOH", "notation": "A star marks what is bound to the surface. Me is methyl and OEt is ethoxo.", "surface": "α-cristobalite SiO₂(101) with 4.9 single silanols per nm²", "molecules": ["SiHMe(OEt)₂, diethoxy(methyl)silane (DEMS)", "EtOH, ethanol"], "series": [{"series": "on several surfaces: SiHMe(OEt)₂ binds at X–H and loses OEt as EtOH", "what_changes": "the surface", "here": "α-cristobalite SiO₂(101) with 4.9 single silanols per nm²"}, {"series": "on α-cristobalite SiO₂(101) with 4.9 single silanols per nm²: a precursor of Si binds at O–H and loses OEt as EtOH", "what_changes": "the rest of the precursor", "here": "SiHMe(OEt)₂"}, {"series": "on α-cristobalite SiO₂(101) with 4.9 single silanols per nm²: SiHMe(OEt)₂ binds at O–H and loses L as HL", "what_changes": "which ligand L reacts", "here": "OEt"}], "method": {"slab": "The slab was cut from the bulk crystal, with two sheets of tetrahedra. Its lowest layers are held at the bulk's places, and their cut bonds are capped with H. Its top was annealed with the learned potential PET-MAD-S 1.6, and r²SCAN+rVV10 then chose among several forms. The cell has r²SCAN+rVV10's own lattice constants. For this record DFT relaxed all but the 40 held atoms of the slab's 112 (Si₃₂H₁₆O₆₄), in a periodic cell of 12.86 by 12.86 Å at 99° (1.63 nm²) that is 27.5 Å high. Any DFT that went into making the slab beforehand, as for its lattice constants, was done in our DFT code, another plane-wave PAW code.", "dft": "Plane-wave PAW DFT in VASP 6.6.1, with a cutoff of 500 eV, the Γ point alone, Gaussian smearing of 0.01 eV and a dipole correction. Each gas is one molecule in a box, at the same cutoff. The PAW datasets are VASP's C_GW_new, H_GW, O_GW_new and Si, whose projectors are applied in real space on slabs. Structures were converged on r²SCAN+rVV10's own forces, to 0.03 eV/Å unless a doubt says otherwise, by our optimiser, in which a learned potential only chooses the next point. Each energy is then a single point from a fresh start, with its total moment held at a whole number. Where a closed shell on a slab had orbitals that polarise easily, or a narrow gap, a start with opposed moments was tried too, and a triplet if that won, if the gap was narrow or, in r²SCAN+rVV10, if one atom had filled and empty levels close together. A molecule with a small gap was tried at other total moments. Other methods began from r²SCAN+rVV10's moments, and on a slab kept an open shell's total. The lowest state is given, and that search can miss a lower one. The values in HSE06-D3(BJ), rev-vdW-DF2 and RPBE are such single points on r²SCAN+rVV10's structures, and not those methods' own minima or saddles. RPBE has no dispersion term, so can put a state that dispersion binds, as it does a large adsorbed molecule, far too high. Short launches in RPBE start each run, seed its spins, and print the charges of r²SCAN+rVV10's orbitals, which they then hold still. Their energies and forces, of which VASP can warn, aren't used.", "search": "Paths were searched with the potential PET-MAD (PET-MAD-S 1.6, learned from r²SCAN without spin), with D3(BJ) added. From 8 choices of reacting atoms it relaxed 224 poses with the bonds half made, tried to climb from 32 of them to saddles, and drove the bonds from 20 other starts, and found 47 paths, repeats included. The choices were of these sorts: at an OH bonded to one Si, with that group's own hydrogen; at an OH bonded to one Si, whose proton is passed on by an OH bonded to one Si. A second learned potential made 192 further searches for saddles and relaxed 200 poses of the adsorbed gas. 9 of the lowest paths were then tried in DFT. The record gives one that runs downhill from the gas if there is one, and otherwise the lowest, preferring those without side reactions. Each saddle has a negative curvature in DFT, and was followed down on both sides. A lower path, or another reaction altogether, may exist. Any barrier between the gas and the path's start wasn't searched for in DFT.", "clusters": "A value “on a cluster” is the slab's in HSE06-D3(BJ), plus the named method's less HSE06-D3(BJ)'s on C5H18O3Si2, which is cut from each structure around the reacting atoms, with H on its 3 cut bonds. A gas is its own cluster. Those runs are PySCF's, all-electron and scalar-relativistic (X2C), with density fitting and no counterpoise correction. The functionals are in x2c-TZVPPall with added diffuse functions, and the VV10 and rVV10 terms are evaluated on densities that were converged without them. CCSD(T) is on restricted Hartree–Fock orbitals in x2c-TZVPPall, with a frozen core, and without the empty natural orbitals that MP2 and HSE06 hardly fill. MP2 adds those orbitals and the step to x2c-QZVPPall with diffuse functions, without extrapolating. Whatever the cluster leaves out, such as most of a molecule's binding by dispersion, stays the hybrid's. As a test of the cut, the change from r²SCAN+rVV10 to HSE06-D3(BJ) in the barrier differs by 0.03 eV between cluster and slab, or 3% of that value. In six other cases, ωB97M-V's values on a cluster lay a mean 0.07 eV (6%) from its values on the whole slab in our DFT code, mostly binding more, and 0.19 eV (25%) for one adsorption.", "zero_point_terms": "They are harmonic, from the vibrations of 14 atoms at and around the reacting bonds, with all the others held. Each is for r²SCAN+rVV10's own states, and needn't suit a method whose value is between others. None is given for a value whose free molecule isn't wholly among those atoms. DFT's are from central differences of 0.03 Å, which soften the turning of an X–H, so that a free H₂'s or HF's reads up to about 200i cm⁻¹. "}, "known_errors": ["This sort of step missed our check against measurements. Against 4 measured apparent activation energies, of silanes with silica's OH and of water with Al–CH₃, with zero-point terms added, r²SCAN+rVV10 was off by 0.27 eV on average (31% of their mean size), and too low in 2. On the same structures the error was 0.26 eV (30%) in HSE06-D3(BJ), 0.28 eV (33%) in rev-vdW-DF2, 0.48 eV (56%) in RPBE. Of 5 differences over 0.3 eV between those cases, r²SCAN+rVV10 had the right sign in 3, and was off by 0.45 eV (55%) on average. One reference was measured in supercritical CO₂, and one is our slope through two measured rates. No barrier of a metal precursor, or on a nitride, was checked. As a rough test of energies, one molecule's ligand exchanges in r²SCAN+rVV10 released this share of a whole cycle's measured heat, which includes the film's condensation: 72% for Al₂O₃. These checks, and any counts of repeated searches, are from calculations in our DFT code, another code. On our DFT code's structures for 81 cases, VASP's barriers and energies differed from that code's by a mean 0.016 eV in r²SCAN+rVV10 (1.4% of their mean size), by 0.009 eV or less in HSE06-D3(BJ) and RPBE (under 1%), and by 0.031 eV in rev-vdW-DF2 (3%). In the 38 quickest of 64 cases that were repeated whole, r²SCAN+rVV10's values differed by a median 0.013 eV (1%). But three of those searches ended with another path or site, and had values up to fourfold, or 1.5 eV, apart.", "In 97 random steps of this kind, searched with one potential, a second search with twice the tries found a path more than 0.1 eV lower, or one with no barrier, in 16, where barriers averaged 0.9 eV. Three slower ones hadn't ended, and neither search can find a mechanism that wasn't among its routes.", "In our DFT code, a finer k-mesh moved barriers and reaction energies by under 0.01 eV on average (under 1%), and by 0.17 eV at most.", "Energies are electronic ones, extrapolated to no smearing, with no zero-point, thermal or entropy terms and no spin–orbit coupling. They hold for this slab and coverage, and the slab's size wasn't varied for this case."], "reacting_bonds": {"site_and_mechanism": "at an OH bonded to one Si, with that group's own hydrogen", "bonds_to_form": ["H109–O121", "Si113–O105"], "bonds_to_break": ["O105–H109", "Si113–O121"]}, "outcome": "One saddle was found on the path.", "values": [{"quantity": "barrier", "definition": "The energy of the saddle less that of the adsorbed complex. The path itself starts 0.10 eV above the latter, and no barrier between those two was calculated.", "eV": {"r²SCAN+rVV10": 1.18, "CCSD(T) on a cluster": 1.28, "HSE06-D3(BJ)": 1.2, "rev-vdW-DF2": 1.08, "RPBE": 1.24, "ωB97M-V on a cluster": 1.25}, "agreement": "The slab's 3 methods with dispersion span 0.12 eV, or 10% of r²SCAN+rVV10's value.", "zero_point_term_to_add_eV": {"r²SCAN+rVV10": -0.08}}, {"quantity": "saddle's energy from the gas", "definition": "The energy of the saddle less that of the reactants apart. It's negative where the saddle lies below the gas's level.", "eV": {"r²SCAN+rVV10": 0.09, "CCSD(T) on a cluster": 0.21, "HSE06-D3(BJ)": 0.1, "rev-vdW-DF2": 0.09, "RPBE": 1.34, "ωB97M-V on a cluster": 0.16}, "agreement": "The slab's 3 methods with dispersion agree on the sign, and span 0.01 eV. RPBE, without dispersion, has the same sign as r²SCAN+rVV10."}, {"quantity": "reverse barrier", "definition": "The energy of the saddle less that of the path's end.", "eV": {"r²SCAN+rVV10": 1.15, "CCSD(T) on a cluster": 1.32, "HSE06-D3(BJ)": 1.22, "rev-vdW-DF2": 1.06, "RPBE": 1.34, "ωB97M-V on a cluster": 1.28}, "agreement": "The slab's 3 methods with dispersion span 0.16 eV, or 14% of r²SCAN+rVV10's value.", "zero_point_term_to_add_eV": {"r²SCAN+rVV10": -0.09}}, {"quantity": "largest rise", "definition": "Each method's own largest rise from one state to a later one, between the reactants and the products, among the states that it calculated. In r²SCAN+rVV10 it's from the adsorbed complex to the saddle.", "eV": {"r²SCAN+rVV10": 1.18, "CCSD(T) on a cluster": 1.28, "HSE06-D3(BJ)": 1.2, "rev-vdW-DF2": 1.08, "RPBE": 1.34, "ωB97M-V on a cluster": 1.25}, "agreement": "The slab's 3 methods with dispersion span 0.12 eV, or 10% of r²SCAN+rVV10's value.", "zero_point_term_to_add_eV": {"r²SCAN+rVV10": -0.08}}, {"quantity": "adsorption energy", "definition": "The energy of the adsorbed complex less that of the reactants apart. It's negative where the gas binds, before it reacts. Only places near the reacting sites were searched.", "eV": {"r²SCAN+rVV10": -1.09, "CCSD(T) on a cluster": -1.07, "HSE06-D3(BJ)": -1.1, "rev-vdW-DF2": -0.99, "RPBE": 0.09, "ωB97M-V on a cluster": -1.08}, "agreement": "The slab's 3 methods with dispersion agree on the sign, and span 0.11 eV, or 10% of r²SCAN+rVV10's value. RPBE, without dispersion, has the opposite sign to r²SCAN+rVV10."}, {"quantity": "reaction energy", "definition": "The energy of the products apart less that of the reactants apart. It's negative where the step releases energy. The surface after was relaxed from this path's end, and may not be in its lowest form.", "eV": {"r²SCAN+rVV10": -0.6, "CCSD(T) on a cluster": -0.68, "HSE06-D3(BJ)": -0.69, "rev-vdW-DF2": -0.55, "RPBE": -0.12, "ωB97M-V on a cluster": -0.67}, "agreement": "The slab's 3 methods with dispersion agree on the sign, and span 0.14 eV, or 23% of r²SCAN+rVV10's value. RPBE, without dispersion, has the same sign as r²SCAN+rVV10."}, {"quantity": "reaction energy to the lowest product found", "definition": "The same equation's energy, to the lowest product of a separate search over sites and conformers, which a learned potential proposed and DFT relaxed. No path to that product was calculated. This case's series take this value. Its route or site, before it relaxed: at an OH bonded to one Si, with that group's own hydrogen. In it O98 is bonded to Si74 and Si113; Si113 is bonded to H114, O98, O121 and C115.", "eV": {"r²SCAN+rVV10": -0.67, "HSE06-D3(BJ)": -0.77, "rev-vdW-DF2": -0.63, "RPBE": -0.14}, "agreement": "The slab's 3 methods with dispersion agree on the sign, and span 0.14 eV, or 21% of r²SCAN+rVV10's value. RPBE, without dispersion, has the same sign as r²SCAN+rVV10."}, {"quantity": "reaction energy before anything leaves", "definition": "The energy of the path's end less that of the reactants apart.", "eV": {"r²SCAN+rVV10": -1.05, "CCSD(T) on a cluster": -1.11, "HSE06-D3(BJ)": -1.12, "rev-vdW-DF2": -0.97, "RPBE": 0.0, "ωB97M-V on a cluster": -1.11}, "agreement": "The slab's 3 methods with dispersion agree on the sign, and span 0.15 eV, or 14% of r²SCAN+rVV10's value."}, {"quantity": "desorption energy of what leaves", "definition": "The energy of the products apart less that of the path's end. It includes the surface's relaxation afterwards, and no barrier to it was searched for.", "eV": {"r²SCAN+rVV10": 0.45, "CCSD(T) on a cluster": 0.43, "HSE06-D3(BJ)": 0.43, "rev-vdW-DF2": 0.42, "RPBE": -0.12, "ωB97M-V on a cluster": 0.45}, "agreement": "The slab's 3 methods with dispersion agree on the sign, and span 0.03 eV, or 7% of r²SCAN+rVV10's value. RPBE, without dispersion, has the opposite sign to r²SCAN+rVV10."}], "rate_constants": {"about": "log₁₀ of rates in s⁻¹ over one saddle at one site, by harmonic transition-state theory. Each takes its method's energies, and r²SCAN+rVV10's quantum vibrations of the atoms that the zero-point terms cover, with those under 50 cm⁻¹ raised to that. The spread is that of the methods with dispersion. It isn't the whole error, since tunnelling, other paths, anharmonic motion and the other atoms' entropy are left out. None is given where a barrier is too low for the theory, or from a molecule that the method binds by under 3kT. They haven't been checked against measurements, and aren't rates of growth or etching.", "tables": [{"of": "From the adsorbed complex over the saddle. The molecule can desorb instead, so this doesn't rank gases by how readily they react.", "rates": [{"celsius": 100, "log10_per_second": {"r²SCAN+rVV10": -2.1, "CCSD(T) on a cluster": -3.5, "HSE06-D3(BJ)": -2.4, "rev-vdW-DF2": -0.8, "RPBE": null, "ωB97M-V on a cluster": -3.0}, "spread_in_decades": 2.7}, {"celsius": 200, "log10_per_second": {"r²SCAN+rVV10": 1.0, "CCSD(T) on a cluster": 0.0, "HSE06-D3(BJ)": 0.8, "rev-vdW-DF2": 2.1, "RPBE": null, "ωB97M-V on a cluster": 0.3}, "spread_in_decades": 2.1}, {"celsius": 300, "log10_per_second": {"r²SCAN+rVV10": 3.1, "CCSD(T) on a cluster": 2.2, "HSE06-D3(BJ)": 2.9, "rev-vdW-DF2": 3.9, "RPBE": null, "ωB97M-V on a cluster": 2.5}, "spread_in_decades": 1.7}, {"celsius": 400, "log10_per_second": {"r²SCAN+rVV10": 4.5, "CCSD(T) on a cluster": 3.8, "HSE06-D3(BJ)": 4.4, "rev-vdW-DF2": 5.3, "RPBE": null, "ωB97M-V on a cluster": 4.0}, "spread_in_decades": 1.5}]}, {"of": "Backwards from the path's end over the saddle. The molecule can desorb instead, so this doesn't rank gases by how readily they react.", "rates": [{"celsius": 100, "log10_per_second": {"r²SCAN+rVV10": -2.3, "CCSD(T) on a cluster": -4.6, "HSE06-D3(BJ)": -3.3, "rev-vdW-DF2": -1.1, "RPBE": null, "ωB97M-V on a cluster": -4.0}, "spread_in_decades": 3.5}, {"celsius": 200, "log10_per_second": {"r²SCAN+rVV10": 0.7, "CCSD(T) on a cluster": -1.1, "HSE06-D3(BJ)": -0.1, "rev-vdW-DF2": 1.6, "RPBE": null, "ωB97M-V on a cluster": -0.7}, "spread_in_decades": 2.7}, {"celsius": 300, "log10_per_second": {"r²SCAN+rVV10": 2.6, "CCSD(T) on a cluster": 1.1, "HSE06-D3(BJ)": 2.0, "rev-vdW-DF2": 3.4, "RPBE": null, "ωB97M-V on a cluster": 1.5}, "spread_in_decades": 2.3}, {"celsius": 400, "log10_per_second": {"r²SCAN+rVV10": 4.0, "CCSD(T) on a cluster": 2.7, "HSE06-D3(BJ)": 3.5, "rev-vdW-DF2": 4.7, "RPBE": null, "ωB97M-V on a cluster": 3.0}, "spread_in_decades": 2.0}]}]}, "notes": ["HSE06-D3(BJ)'s exact exchange is on VASP's coarser grid (PRECFOCK = Fast). "], "states": {"about": "All of these are r²SCAN+rVV10's, unless a key names another method. An atom's number is its place in the cell, and a bonded neighbour is any atom within about 1.3 times the sum of the covalent radii, which at a saddle can be a mere contact. Energies count from the surface before the step, with any arriving gas far away. An imaginary wavenumber is from DFT's curvature along a direction that the optimiser's model gave, so its size is roughly a lower limit. Stiff vibrations are the harmonic ones above 1300 cm⁻¹, of the atoms around the reacting bonds alone. A slab's gap and edges are those of the whole thin slab at its k-points, surface states and underside included, so they aren't the material's own. Where a molecule has no bound empty level, its LUMO is a state of its box. The dipole is the whole cell's, and is positive where its positive end is on top. Bader's charges are from VASP's smooth valence density, in basins that critic2 found, and in tests lay up to 0.23 e from those of our DFT code (about 6% of Si's, and 10% of H's). ", "in_order": [{"state": "the surface before the step", "is": "a minimum", "lengths_Å": {"O105–H109": 0.96}, "stiff_vibrations_per_cm": [3773], "bonded_neighbours_Å": {"O105": "H109 0.96, Si81 1.63", "H109": "O105 0.96"}, "bader_charges_e": {"O105": -1.49, "H109": 0.69}, "gap_eV": {"r²SCAN+rVV10": 6.71, "HSE06-D3(BJ)": 7.75}, "band_edges_from_the_vacuum_eV": {"r²SCAN+rVV10": {"highest_filled": -8.31, "lowest_empty": -1.6}, "HSE06-D3(BJ)": {"highest_filled": -9.2, "lowest_empty": -1.44}}, "dipole_e_Å": -0.1}, {"state": "the arriving gas", "is": "a molecule of SiC₅H₁₄O₂", "lengths_Å": {"Si113–O121": 1.64}, "bonded_neighbours_Å": {"Si113": "H114 1.48, O121 1.64, O129 1.64, C115 1.85", "O121": "C120 1.43, Si113 1.64"}, "bader_charges_e": {"Si113": 2.97, "O121": -1.39}, "homo_lumo_gap_eV": {"r²SCAN+rVV10": 6.58, "HSE06-D3(BJ)": 7.1}}, {"state": "the adsorbed complex", "is": "a minimum off the path, the lowest that was found with the gas whole, which may lie at another site", "energy_eV": -1.09, "lengths_Å": {"Si113–O121": 1.64, "O129–H102": 1.79, "O129–H109": 1.8}, "bonded_neighbours_Å": {"H102": "O98 0.97", "H109": "O105 0.97", "Si113": "H114 1.48, O121 1.64, O129 1.67, C115 1.84", "O121": "C120 1.45, Si113 1.64", "O129": "C128 1.45, Si113 1.67"}, "bader_charges_e": {"H102": 0.66, "H109": 0.7, "Si113": 2.95, "O121": -1.37, "O129": -1.39, "sum over the atoms from the gas": 0.08}, "gap_eV": {"r²SCAN+rVV10": 6.45, "HSE06-D3(BJ)": 7.38}, "dipole_e_Å": 0.62}, {"state": "the path's start", "is": "a minimum", "energy_eV": -0.99, "lengths_Å": {"H109–O121": 1.84, "Si113–O105": 3.29, "O105–H109": 0.97, "Si113–O121": 1.67}}, {"state": "the saddle", "is": "a saddle", "energy_eV": 0.09, "lengths_Å": {"H109–O121": 1.14, "Si113–O105": 2.02, "O105–H109": 1.28, "Si113–O121": 1.8}, "angles_deg": {"O105–H109–O121": 132, "Si113–O121–H109": 85, "H109–O105–Si113": 73, "O121–Si113–O105": 70}, "imaginary_wavenumber_per_cm": 692, "bonded_neighbours_Å": {"O105": "Si81 1.60, Si113 2.02", "H109": "O121 1.14", "Si113": "H114 1.51, O129 1.66, O121 1.80, O105 2.02, C115 1.86", "O121": "H109 1.14, C120 1.45, Si113 1.80"}, "bader_charges_e": {"O105": -1.54, "H109": 0.66, "Si113": 2.98, "O121": -1.33}, "gap_eV": {"r²SCAN+rVV10": 5.75, "HSE06-D3(BJ)": 6.54}, "dipole_e_Å": 0.37}, {"state": "the path's end", "is": "a minimum", "energy_eV": -1.05, "lengths_Å": {"H109–O121": 0.97, "Si113–O105": 1.62, "O105–H109": 3.01, "Si113–O121": 3.06}, "bonded_neighbours_Å": {"O105": "Si81 1.59, Si113 1.62", "H109": "O121 0.97", "Si113": "H114 1.48, O105 1.62, O129 1.67, C115 1.84", "O121": "H109 0.97, C120 1.43"}, "bader_charges_e": {"O105": -1.64, "H109": 0.63, "Si113": 2.97, "O121": -1.2}, "gap_eV": {"r²SCAN+rVV10": 5.26, "HSE06-D3(BJ)": 6.34}, "dipole_e_Å": 0.28}, {"state": "the surface after the step", "is": "a minimum", "lengths_Å": {"Si113–O105": 1.62}, "stiff_vibrations_per_cm": [1438, 1441, 2227, 3018, 3101, 3106], "bonded_neighbours_Å": {"O105": "Si81 1.60, Si113 1.62", "Si113": "H114 1.48, O105 1.62, O129 1.65, C115 1.85"}, "bader_charges_e": {"O105": -1.64, "Si113": 2.98}, "gap_eV": {"r²SCAN+rVV10": 6.04, "HSE06-D3(BJ)": 6.93}, "band_edges_from_the_vacuum_eV": {"r²SCAN+rVV10": {"highest_filled": -7.1, "lowest_empty": -1.06}, "HSE06-D3(BJ)": {"highest_filled": -7.85, "lowest_empty": -0.93}}, "dipole_e_Å": 0.38}, {"state": "the leaving gas", "is": "a molecule of C₂H₆O", "lengths_Å": {"H109–O121": 0.96}, "stiff_vibrations_per_cm": [1427, 1511, 2964, 2995, 3793], "bonded_neighbours_Å": {"H109": "O121 0.96", "O121": "H109 0.96, C120 1.43"}, "bader_charges_e": {"H109": 0.59, "O121": -1.16}, "homo_lumo_gap_eV": {"r²SCAN+rVV10": 6.3, "HSE06-D3(BJ)": 6.95}}]}, "structures": {"about": "Positions in Å of the reacting groups and the atoms that hold them, with the vacuum along +z. The slab is periodic in its plane, so two bonded atoms may be printed a cell apart. The minima and saddles are r²SCAN+rVV10's.", "the path's start": "Si81 5.08 12.35 12.80; O105 4.74 11.81 14.28; H109 5.09 11.01 14.69; Si113 3.54 10.10 16.81; H114 3.54 9.23 18.02; C115 3.50 11.90 17.22; H116 4.40 12.20 17.77; H117 2.63 12.13 17.84; H118 3.46 12.49 16.30; C119 7.15 10.48 16.30; C120 6.16 9.36 16.54; O121 4.88 9.67 15.93; H122 8.11 10.22 16.74; H123 6.80 11.42 16.75; H124 7.30 10.64 15.23; H125 6.51 8.43 16.07; H126 6.01 9.18 17.61; C127 0.20 8.47 15.59; C128 1.70 8.42 15.75; O129 2.22 9.76 15.89; H130 -0.20 7.46 15.52; H131 -0.09 9.01 14.68; H132 -0.27 8.97 16.45; H133 1.97 7.84 16.64; H134 2.17 7.95 14.89", "the saddle": "Si81 5.02 12.32 12.73; O105 4.87 11.50 14.09; H109 5.83 10.88 14.66; Si113 4.49 11.48 16.08; H114 4.62 11.17 17.55; C115 4.38 13.33 16.05; H116 5.36 13.79 15.89; H117 3.98 13.71 17.00; H118 3.74 13.68 15.23; C119 8.06 11.88 15.64; C120 7.29 10.82 16.37; O121 6.01 10.57 15.74; H122 9.04 12.02 16.10; H123 7.55 12.85 15.65; H124 8.23 11.60 14.59; H125 7.82 9.86 16.37; H126 7.08 11.10 17.41; C127 1.92 8.54 15.77; C128 2.55 9.64 16.59; O129 3.11 10.63 15.71; H130 1.51 7.77 16.42; H131 2.66 8.08 15.11; H132 1.10 8.93 15.16; H133 1.81 10.12 17.24; H134 3.35 9.23 17.23", "the path's end": "Si81 5.03 12.32 12.76; O105 4.84 11.60 14.16; H109 7.81 11.95 14.46; Si113 4.62 11.08 15.68; H114 5.54 9.97 16.03; C115 4.69 12.48 16.88; H116 5.68 12.94 16.86; H117 4.48 12.13 17.90; H118 3.94 13.23 16.62; C119 9.89 11.86 16.02; C120 8.50 11.28 16.17; O121 7.53 11.97 15.38; H122 10.60 11.34 16.68; H123 9.90 12.92 16.26; H124 10.25 11.74 14.99; H125 8.50 10.21 15.92; H126 8.15 11.38 17.20; C127 1.93 8.32 15.76; C128 2.66 9.40 16.53; O129 3.09 10.44 15.63; H130 1.58 7.55 16.44; H131 2.61 7.86 15.03; H132 1.07 8.73 15.23; H133 2.01 9.86 17.29; H134 3.53 8.98 17.04"}, "run_times": ["search for the step's paths with the learned potential PET-MAD and D3(BJ) (134 atoms): 4,723 s on 16 vCPUs (Intel Xeon).", "first guesses at the step's saddles with the learned potential PET-MAD and D3(BJ) (134 atoms): 591 s on 16 vCPUs (AMD EPYC).", "searches for saddles and their ends with a learned potential, and not DFT, 3 runs (134 atoms): 47 to 243 s each on one shared H100.", "relaxations with a learned potential, and not DFT, 2 runs (125 to 134 atoms): 54 s each on one shared H100.", "checks of the proposed structures with the learned potential PET-MAD and D3(BJ), 2 runs (134 atoms): 75 to 2,701 s each on 8 vCPUs (AMD EPYC).", "search for the lowest product with the learned potential PET-MAD and D3(BJ) (134 atoms): 460 s on 16 vCPUs (Intel Xeon).", "single points of a molecule or a capped cluster in HSE06-D3(BJ), ωB97M-V, r²SCAN+rVV10, in a triple-zeta basis, in PySCF, 7 runs (6 to 28 atoms): 31 to 494 s each on 8 vCPUs (AMD EPYC, Intel Xeon).", "CCSD(T) of a molecule or a capped cluster in a triple-zeta basis, with MP2 in a quadruple-zeta one, in PySCF, 2 runs (6 to 9 atoms): 17 to 20 s each on 8 vCPUs (AMD EPYC).", "CCSD(T) of a molecule or a capped cluster in a triple-zeta basis, with MP2 in a quadruple-zeta one, in PySCF, 5 runs (19 to 28 atoms): 236 to 2,507 s each on 16 vCPUs (AMD EPYC, Intel Xeon)."]}